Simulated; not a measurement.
{"what": "Modifying a surface, as before an etch: O replaced by S, on a rearranged form of bare monoclinic HfO₂(001)", "coverage": "9 exchanges in the cell, which is 8.5 per nm², or 9/4 for each (1×1) cell of the unreconstructed face", "series": "The coverage changes, through 1, 3, 6, 9 and 12 in the cell.", "method": "Plane-wave PAW DFT in our DFT code, with a smooth cutoff centred on 570 eV, a Γ-centred 2×2 mesh, a dipole correction, and Gaussian smearing of 0.02 eV, extrapolated to zero. Slabs and gases were relaxed in r²SCAN+rVV10. RPBE, rev-vdW-DF2 and HSE06 are single points on the r²SCAN+rVV10 structures and lattice, and of those only rev-vdW-DF2 has dispersion. The cell keeps the untreated lattice, so a modified layer can be strained. Energies have no zero-point, thermal or spin–orbit terms, and none is a barrier. Each slab's energy had a search for lower electronic states, spin-polarised ones included (a lighter one in HSE06). Each gas is the lowest of a few shapes, in each functional's own lowest spin, which needn't be the measured ground state.", "starting_surface": "Hf₃₂O₆₄, over 105.5 Å². The slab was cut from the bulk crystal, with 4 trilayers, of which the lowest is held. Its back is bare and relaxed. All that, and any count in its name, describes the surface as it was first made. A further search with nothing added, on learned potentials and then in DFT, found a rearranged form, which is the start here. Its energy against the first, in eV a cell, is -0.35 in r²SCAN+rVV10, -0.07 in RPBE and -0.15 in rev-vdW-DF2. Back bonds broken: 2 Hf–O. New ones: 2 Hf–O. A real surface needn't have this form.", "search": "Basin hopping with short anneals, on the learned potentials PET-MAD-XS and PET-MAD-S (1.6), which have no spin, tried 9,477 structures, with the added atoms on the surface, in its bonds and beneath it. From the lowest, 200 more were tried on another learned potential. The lowest from a search that began on the surface as it was first made was a start and a candidate too. The lowest structures on like materials were also tried here, first on a learned potential. The surface's own atoms could move, but none was added or lost beyond the exchange, which fixes only the net composition. A structure didn't count if a molecule had come off, if two like added atoms had bonded, if one lay among the held atoms, or if it stood over 6 Å above the starting top. DFT calculated 22 of them and relaxed 17, with PET-MAD-S choosing the optimiser's steps. The lowest in this cell needn't be the real surface's form, nor one that it can reach.", "known_errors": "This surface's values haven't been checked against measurements. On elemental metals, r²SCAN+rVV10 overbound 14 measured adatoms by a mean 12% of their bonds (0.41 eV), and RPBE erred by 5%. Against nine measured enthalpies of reactions among main-group gases, the bare electronic energies were off by a mean 2% (0.16 eV) in r²SCAN+rVV10, 8% in RPBE, 5% in rev-vdW-DF2 and 2% in HSE06. Against four of tungsten's fluorides, which also lack spin–orbit coupling, r²SCAN+rVV10 overbound by a mean 7% (0.9 eV). Removal energies haven't been checked against measurements, and aren't etch rates. They can jump by several eV between coverages, with how well the hole heals. Of about 1,600 whose remaining atoms another calculation also reached, a fifth were over 10% lower with the rest in its lowest known form. RPBE's removal energies can be far below the others'. In one test each on Si, TiN and HfO₂, relaxing the slabs in RPBE at its own volume raised them by 1, 5 and 19% (up to 0.65 eV), which closed under a fifth of that difference. A second search, twice as hard and from another seed, ended over 0.05 eV a cell above or below the first in 3 of 78 plain overlayers, and in 33 of 76 rebuilt layers. Those 33 differed by a median 3% of the mean reaction energy (0.04 eV), and four by over 10%. On the same structures and one k-point, VASP differed from our DFT code by a mean 0.7% in both 173 reaction energies (0.01 eV) and 100 removal energies (0.03 eV). Lower structures can still have been missed. A rebuilt layer's shift of levels depends on the structure that its search ended in, which all the methods share. In 76 such layers a second search moved it by a mean 22% (0.24 eV) in r²SCAN+rVV10, and by up to 2 eV, with a change of sign. It moved 78 plain overlayers' shifts by a mean 4%, and seven of those by 0.05 to 0.5 eV.", "lowest_structure_in_r²SCAN+rVV10": "Back bonds broken in the cell, besides those of the atoms that were exchanged: 1. Added atoms that lie beneath a neighbour: 1. Atoms other than H, N, O, S and halogens that lie over 1.2 Å from the starting places that they best match: 2 Hf (up to 1.4 Å). New bonds among the surface's own atoms: 2 Hf–O.", "reaction_energies_eV (negative is downhill)": [{"reaction": "O(surface) + H₂S(g) → S(surface) + H₂O(g)", "mean_from_the_starting_surface": {"r²SCAN+rVV10": 0.22, "RPBE": 0.39, "rev-vdW-DF2": 0.25, "HSE06": 0.24}, "methods_on_its_sign": "they agree", "mean_from_6_to_9_in_the_cell": {"r²SCAN+rVV10": 0.81, "RPBE": 0.96, "rev-vdW-DF2": 0.79, "HSE06": 0.8}}, {"reaction": "O(surface) + 1/2 S₂(g) → S(surface) + 1/2 O₂(g)", "mean_from_the_starting_surface": {"r²SCAN+rVV10": 1.89, "RPBE": 1.99, "rev-vdW-DF2": 1.9, "HSE06": 1.91}, "methods_on_its_sign": "they agree"}], "the_modified_layer": {"about": "All in r²SCAN+rVV10, as means over each group. For the surface's own atoms, two numbers are the values before and after the modification. Bonds are judged by distance. A back bond joins two of the starting surface's atoms, other than H and terminal groups, and counts as broken once it's 25% longer or another atom has gone into it. ICOHP (more negative for a stronger covalent bond, and not a bond energy) and the bond order ICOBI come from our DFT code's own, still provisional projection, and compare only between bonds of the same elements. Bader's charges are left out where their basins are in doubt. Löwdin's depend on the projection, and show only trends.", "added_atoms": [{"atoms": "4 S, bonded to 2 Hf", "height_over_those_Å": 1.53, "Bader_charge_e": -1.06, "Löwdin_charge_e": -0.37, "S–Hf": {"length_Å": 2.413, "range_Å": [2.37, 2.45], "ICOHP_eV": -5.45, "ICOBI": 1.02}}, {"atoms": "4 S, bonded to 3 Hf", "height_over_those_Å": 1.32, "Bader_charge_e": -1.15, "Löwdin_charge_e": -0.42, "S–Hf": {"length_Å": 2.591, "range_Å": [2.45, 2.88], "ICOHP_eV": -3.91, "ICOBI": 0.68}}, {"atoms": "1 S, bonded to 3 Hf, with at least one of those over 0.6 Å above it", "height_over_those_Å": 0.22, "Bader_charge_e": -1.2, "Löwdin_charge_e": -0.43, "S–Hf": {"length_Å": 2.537, "range_Å": [2.47, 2.62], "ICOHP_eV": -3.87, "ICOBI": 0.61}}], "lowest_and_highest_added_atom_over_the_starting_top_Å": [-1.52, 0.56], "mean_distance_to_the_nearest_like_added_atom_Å": {"S": 3.42}, "the_surface's_atoms": [{"atoms": "1 Hf, bonded to 1 S of the added atoms", "rise_Å": -0.03, "Bader_charge_e": [2.71, 2.68], "change_of_Löwdin_charge_e": -0.06, "back_bonds_an_atom": {"before": 7.0, "kept": 6.0, "lost_in_the_exchange": 1.0}, "kept_back_bonds": {"to": "O", "length_Å": [2.181, 2.149], "ICOHP_eV": [-4.31, -4.43], "ICOBI": [0.524, 0.529]}}, {"atoms": "4 Hf, bonded to 2 S of the added atoms", "rise_Å": -0.13, "Bader_charge_e": [2.66, 2.5], "change_of_Löwdin_charge_e": -0.24, "back_bonds_an_atom": {"before": 5.5, "kept": 3.5, "lost_in_the_exchange": 2.0, "new": {"O": 0.5}}, "kept_back_bonds": {"to": "O", "length_Å": [2.145, 2.201], "ICOHP_eV": [-4.29, -4.12], "ICOBI": [0.514, 0.507]}}, {"atoms": "2 Hf, bonded to 3 S of the added atoms", "rise_Å": 0.14, "Bader_charge_e": [2.64, 2.45], "change_of_Löwdin_charge_e": -0.29, "back_bonds_an_atom": {"before": 5.5, "kept": 3.5, "lost_in_the_exchange": 2.0}, "kept_back_bonds": {"to": "O", "length_Å": [2.172, 2.253], "ICOHP_eV": [-4.24, -3.85], "ICOBI": [0.506, 0.467]}}, {"atoms": "2 Hf, bonded to 4 S of the added atoms", "rise_Å": 0.22, "Bader_charge_e": [2.65, 2.37], "change_of_Löwdin_charge_e": -0.46, "back_bonds_an_atom": {"before": 5.5, "kept": 2.0, "broken": 0.5, "lost_in_the_exchange": 3.0}, "kept_back_bonds": {"to": "O", "length_Å": [2.233, 2.17], "ICOHP_eV": [-3.64, -3.93], "ICOBI": [0.447, 0.477]}}], "broken_back_bonds_in_the_cell": 1}, "levels_eV": {"about": "The edges are the highest filled and lowest empty levels on the mesh, from the vacuum over the top face. The whole slab's are often states of its untreated back, so the upper half's take only levels with a third or more of their weight above about the starting slab's middle, and can jump by 1 eV or more as a level crosses that share. They are a thin slab's, which may be surface states, and aren't the bulk's ionisation energy or electron affinity.", "edges": {"r²SCAN+rVV10": {"before": {"whole_slab": [-7.71, -3.46], "upper_half": [-8.09, -3.24]}, "after": {"whole_slab": [-7.13, -4.7], "upper_half": [-7.13, -4.7]}}, "HSE06": {"before": {"whole_slab": [-8.45, -3.1], "upper_half": [-8.83, -2.92]}, "after": {"whole_slab": [-7.49, -4.4], "upper_half": [-7.49, -4.4]}}}, "rise_of_the_vacuum_level_over_the_held_atoms'_potential": {"r²SCAN+rVV10": 0.91, "RPBE": 0.91, "rev-vdW-DF2": 0.77, "HSE06": 0.92}}, "other_structures": {"others_that_r²SCAN+rVV10_relaxed_to_within_0.01_to_0.2_eV_a_cell": 2, "some_with_other_sites_or_bonds (which needn't be the next lowest)": [{"r²SCAN+rVV10_energy_above_this_one_eV_a_cell": 0.17, "added_atoms": "8 S bonded to 3 Hf; 1 S bonded to 2 Hf. Broken bonds of the surface's own: 3. New ones: 3."}]}, "structure": {"about": "Relaxed in r²SCAN+rVV10, in Cartesian Å, and without its 52 deepest atoms.", "cell": [[10.179, 0.0, 0.0], [0.0, 10.368, 0.0], [0.0, 0.0, 29.0]], "added": ["S 2.84 1.99 12.59", "S 7.98 7.25 12.56", "S 4.88 9.01 12.53", "S 8.21 0.45 12.52", "S 9.67 3.75 12.41", "S 1.28 9.29 12.23", "S 6.34 4.27 12.19", "S 2.52 5.54 12.14", "S 5.55 1.26 10.51"], "others": ["Hf 3.45 0.07 11.22", "Hf 7.64 2.42 11.16", "Hf 8.67 5.54 11.07", "Hf 1.49 3.15 10.99", "Hf 6.50 8.26 10.90", "Hf 9.65 10.20 10.70", "Hf 4.52 4.95 10.68", "Hf 1.81 7.45 10.67", "O 0.32 1.61 10.33", "O 5.25 6.76 10.30", "O 0.04 6.62 10.30", "O 8.22 9.00 9.79", "O 3.12 3.72 9.74", "O 3.10 8.87 9.73", "O 8.20 3.78 9.69", "O 8.26 1.17 9.40", "O 2.92 1.06 9.37", "O 7.83 6.38 9.35", "O 2.93 6.33 9.26", "O 0.61 8.94 9.17", "O 0.71 3.83 9.08", "O 5.53 4.01 9.07", "O 5.85 8.87 8.97", "Hf 4.28 2.35 8.49", "Hf 9.32 7.54 8.48", "Hf 9.53 2.46 8.43", "Hf 4.38 7.58 8.42", "Hf 7.14 10.21 8.16", "Hf 2.07 10.05 8.12", "Hf 7.09 4.89 8.10", "Hf 2.05 4.93 8.04", "O 0.55 1.02 7.65", "O 0.50 6.27 7.63", "O 5.64 1.14 7.58", "O 5.62 6.26 7.56"]}, "run_times": ["r²SCAN+rVV10 relaxation of the starting surface in our DFT code, with other functionals' single points, 2 runs (96 atoms): 621 to 896 s each on 16 vCPUs (AMD EPYC).", "r²SCAN+rVV10 relaxations of a gas in our DFT code, with other functionals' single points, 4 runs (2 to 3 atoms): 143 to 800 s each on 8 vCPUs (AMD EPYC).", "relaxations with the treatment undone, on the learned potential PET-MAD-S (1.6): 447 s on 16 vCPUs (AMD EPYC).", "HSE06 single points in our DFT code, from r²SCAN+rVV10's states, 2 runs (96 atoms): 2,019 to 2,359 s each on 32 vCPUs (AMD EPYC 9755, Intel Xeon).", "basin hopping on the learned potentials PET-MAD-XS and PET-MAD-S (1.6), 3 runs (96 atoms): 1,358 to 2,012 s each on 16 vCPUs (AMD EPYC).", "random changes to structures, with no calculation: 9 s on 4 vCPUs (AMD EPYC).", "relaxations with a learned potential, and not DFT, 2 runs (96 atoms): 2 to 29 s each on one shared H100.", "r²SCAN+rVV10 relaxations of a coverage's candidates in our DFT code, with other functionals' single points (96 atoms): 9,106 s on 16 vCPUs (Intel Xeon)."]}